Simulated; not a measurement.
{"formula": "HgSiF6", "space_group": "R-3", "property": "Bader charges", "method": {"name": "r²SCAN, with Bader's analysis of the density", "program": "our DFT code", "known_error": "In our tests on over 100 crystals, our DFT code's and VASP's mean charges of an element differed by 0.01 e in the median, and by about 0.3 e at most, in perchlorates, where our DFT code's match a calculation with all the electrons."}, "notes": ["A Bader charge is not an oxidation state: in a salt it's usually smaller, and in an alloy it also counts how the atoms share the space.", "Our own script averages the atoms' charges, and gives any maximum of the density on a bond between two like atoms of a non-metal or metalloid to those atoms.", "The values leave out spin–orbit coupling.", "The remaining notes are on the crystal's structure and ground state.", "The gap of a halide in r²SCAN is typically 25 to 35% too narrow, by our tests."], "values": {"mean_charges_e": {"Hg": 1.46, "Si": 3.42, "F": -0.81}, "mean_basin_volumes_Å3": {"Hg": 17.8, "Si": 2.3, "F": 13.3}}, "structure": {"cell": {"a": 5.008, "c": 13.777}, "sites": [["Hg", "3a", 0, 0, 0], ["Si", "3b", 0, 0, 0.5], ["F", "18f", -0.0213, 0.2652, 0.5709]], "relaxed_in": "r²SCAN", "starting_structure": "a calculated one, made by putting other elements into a structure from the Materials Project or the Crystallography Open Database and relaxing it with the learned potential PET-OMat"}, "ground_state": {"method": "r²SCAN", "program": "our DFT code", "energy_above_hull_meV_per_atom": 0, "magnetic_order": "none"}, "run_times": {"this_property": ["Our DFT code, r²SCAN single point with Bader charges (8 atoms, 432 k-points): 15 s on 4 vCPUs (Intel Xeon)."]}}